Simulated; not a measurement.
{"material": "amorphous Si₆₀Al₃₄Na₆ oxide", "family": "silicate glasses and oxynitrides", "design": {"base": "Si", "second": "Na", "second_percent": 6, "third": "Al", "third_percent": 34, "fourth": null, "fourth_percent": 0, "nitrogen": 0}, "nominal_atomic_percent": {"Al": 12.41, "Na": 2.19, "O": 63.5, "Si": 21.9}, "method": "One cell of this glass, which learned potentials quenched from the melt and DFT then relaxed. One cell's values scatter about the glass's. Springs kept the hot anions from pairing. So fast a quench leaves more disorder than a real glass has, and the composition may really crystallise or unmix. VASP then calculated the cells in r²SCAN+rVV10 at one k-point, without spin. A cell counts as relaxed if no force is over 0.15 eV/Å. A learned potential proposes how the ions follow a strain or a field, and directions in which it slides are pinned. That can leave one cell's modulus a fifth too high. The moduli are Voigt's averages, an upper bound. Neighbours are counted within 1.32 times the cation's usual distance to its three nearest anions, and their means are over the cations. The mean bond length averages each kind of bond's median. The formation energy is from the elements' crystals and molecules, whose runs had their own cutoff and k-meshes, with no correction. The electrons' responses are plain r²SCAN's. The spectrum is of independent electrons on a finer mesh, with the empty bands raised by HSE06's shift. Tauc's line is fitted where α is 30,000 to 200,000 per cm, and no gap is given where it ends well below the cells' lowest transitions. The index is at 633 nm, from ε∞ in a finite field, with that spectrum's dispersion.", "check_against_measurements": {"summary": "Against measurements on dense films and bulk glasses of oxides and oxynitrides, this method's mean error, and its root-mean-square error in a change, were: density 1% low and 5% (45 cases); Young's modulus 18% low and 21% (29 cases); index 1% high and 3% (34 cases); dielectric constant κ 3% low and 37% (76 cases); Tauc gap 13% low and 23% (31 cases, and 1 with no value). Over amorphous materials of all sorts, they were 1% high and 2% for 50 bond lengths, and 1% high and 13% for 53 coordination numbers. No formation energy or thermal conductivity was compared.", "properties": {"density": {"bar": "met", "least_change_taken_as_resolved": "12%"}, "Young's modulus": {"bar": "missed, with an error in a change of 21% (23% among films), against a bar of 11% and 64% for predicting no change", "least_change_taken_as_resolved": "26%"}, "refractive index": {"bar": "missed, with an error in a change of 4.1% among films, against a bar of 3.5% and 19% for predicting no change", "least_change_taken_as_resolved": "7%"}, "dielectric constant κ": {"bar": "missed, with an error in a change of 37% (45% among films), against a bar of 15% and 90% for predicting no change", "least_change_taken_as_resolved": "57%"}, "Tauc gap": {"bar": "missed, with an error in a change of 23%, against a bar of 9% and 39% for predicting no change", "least_change_taken_as_resolved": "26%"}, "mean bond length": {"bar": "missed, with an error in a change of 2.7% among films, against a bar of 2% and 22% for predicting no change", "least_change_taken_as_resolved": "4%"}, "mean coordination number": {"bar": "missed, with an error in a change of 13% (15% among films), against a bar of 10% and 69% for predicting no change", "least_change_taken_as_resolved": "17%"}}}, "atoms_in_the_cell": {"Al": 12, "Na": 2, "O": 63, "Si": 22}, "density_g_per_cm3": 2.414, "youngs_modulus_gpa": 85.043, "mean_coordination": 4.194, "mean_bond_length_angstrom": 1.75, "formation_energy_ev_per_atom": -3.009, "static_dielectric_constant": 5.043, "refractive_index": 1.511, "tauc_gap_ev": 6.573, "bulk_modulus_gpa": 54.165, "shear_modulus_gpa": 34.338, "electronic_dielectric_constant": 2.256, "hse06_gap_between_levels_at_gamma_ev": 5.642, "failures": [], "structure_from_the_learned_potential": {"cubic_cell_side_angstrom": 11.147, "positions_angstrom": {"Al": [[4.689, 3.164, 8.746], [9.314, 5.102, 10.356], [6.606, 1.577, 2.909], [0.314, 10.315, 5.355], [6.892, 1.583, 5.549], [3.996, 1.988, 4.432], [10.986, 1.241, 2.714], [5.678, 7.908, 5.736], [4.954, 5.657, 7.96], [8.08, 7.913, 3.268], [8.396, 6.63, 5.584], [0.451, 6.744, 9.716]], "Na": [[1.987, 9.784, 8.073], [5.934, 1.378, 10.899]], "O": [[6.266, 0.308, 6.473], [7.781, 5.955, 10.517], [10.809, 8.919, 4.606], [4.414, 8.915, 5.156], [0.215, 8.389, 9.216], [10.869, 7.708, 2.21], [3.88, 0.293, 4.574], [0.797, 0.226, 1.728], [8.311, 7.507, 1.44], [5.224, 10.357, 0.153], [10.942, 5.134, 9.217], [2.137, 6.587, 9.793], [5.781, 2.284, 4.334], [3.45, 2.615, 2.925], [7.183, 2.494, 1.545], [6.107, 4.258, 8.231], [1.194, 6.896, 4.206], [9.565, 1.627, 1.844], [9.431, 6.817, 4.049], [5.152, 6.515, 6.562], [4.271, 3.049, 10.448], [5.048, 1.537, 8.416], [3.15, 2.726, 5.778], [7.027, 7.326, 4.553], [3.995, 8.588, 9.733], [10.41, 0.232, 4.154], [2.756, 5.325, 5.474], [11.017, 10.803, 6.964], [2.585, 1.081, 10.986], [5.686, 0.247, 2.364], [9.009, 1.157, 8.027], [1.962, 3.337, 9.541], [1.493, 9.858, 10.906], [3.896, 10.603, 7.149], [3.711, 4.324, 7.743], [3.2, 10.436, 1.727], [0.783, 2.58, 3.216], [7.855, 0.935, 4.111], [8.63, 10.259, 5.742], [8.025, 5.326, 6.613], [2.003, 4.854, 2.957], [1.977, 9.969, 5.582], [10.326, 6.582, 11.036], [1.169, 3.994, 7.201], [10.712, 10.949, 9.52], [10.038, 9.177, 0.217], [6.729, 8.735, 6.849], [3.836, 6.646, 3.332], [8.48, 1.8, 10.514], [9.331, 3.925, 0.459], [7.563, 2.802, 6.523], [3.592, 7.124, 0.738], [5.876, 10.284, 8.883], [10.772, 2.601, 9.109], [8.567, 3.8, 8.783], [2.003, 3.385, 0.923], [9.155, 7.792, 6.576], [4.709, 6.132, 9.606], [8.819, 9.751, 8.235], [8.433, 9.604, 3.194], [5.983, 6.488, 1.488], [5.115, 8.745, 2.281], [6.502, 8.233, 10.622]], "Si": [[8.269, 9.096, 6.862], [3.584, 7.068, 10.255], [3.568, 10.221, 5.534], [2.662, 4.058, 6.478], [0.66, 3.771, 8.729], [10.94, 7.567, 3.835], [9.902, 10.94, 8.096], [8.847, 10.758, 4.237], [5.285, 0.107, 7.701], [2.053, 3.293, 2.55], [2.492, 5.945, 4.0], [4.58, 7.225, 2.009], [2.014, 11.024, 0.798], [8.675, 2.51, 0.879], [4.796, 10.253, 1.734], [5.412, 9.326, 10.074], [0.022, 9.605, 10.271], [9.915, 7.762, 0.944], [7.031, 6.969, 0.327], [2.73, 2.699, 10.826], [7.554, 4.071, 7.446], [9.192, 2.287, 9.142]]}}, "structure_relaxed_by_dft": {"cubic_cell_side_angstrom": 11.114, "positions_angstrom": {"Al": [[4.675, 3.17, 8.76], [9.282, 5.079, 10.304], [6.594, 1.594, 2.9], [0.3, 10.294, 5.328], [6.871, 1.592, 5.531], [3.986, 1.987, 4.404], [10.951, 1.244, 2.728], [5.66, 7.877, 5.712], [4.94, 5.642, 7.937], [8.045, 7.896, 3.246], [8.38, 6.611, 5.562], [0.445, 6.722, 9.678]], "Na": [[1.961, 9.715, 8.006], [5.923, 1.372, 10.889]], "O": [[6.242, 0.32, 6.453], [7.749, 5.917, 10.468], [10.763, 8.91, 4.563], [4.398, 8.884, 5.134], [0.219, 8.37, 9.178], [10.85, 7.675, 2.182], [3.89, 0.293, 4.539], [0.811, 0.236, 1.755], [8.279, 7.482, 1.427], [5.192, 10.321, 0.147], [10.918, 5.107, 9.184], [2.125, 6.547, 9.78], [5.761, 2.3, 4.318], [3.427, 2.608, 2.9], [7.163, 2.522, 1.544], [6.089, 4.244, 8.224], [1.202, 6.896, 4.203], [9.537, 1.618, 1.843], [9.401, 6.798, 4.024], [5.125, 6.485, 6.529], [4.272, 3.056, 10.466], [5.002, 1.544, 8.402], [3.137, 2.698, 5.756], [7.005, 7.308, 4.536], [3.975, 8.559, 9.675], [10.372, 0.247, 4.154], [2.743, 5.299, 5.459], [10.982, 10.766, 6.942], [2.609, 1.058, 10.983], [5.684, 0.267, 2.339], [8.977, 1.158, 7.995], [1.977, 3.281, 9.499], [1.49, 9.815, 10.899], [3.87, 10.578, 7.119], [3.705, 4.306, 7.723], [3.199, 10.37, 1.754], [0.765, 2.594, 3.236], [7.826, 0.944, 4.099], [8.594, 10.228, 5.727], [8.01, 5.331, 6.62], [2.006, 4.861, 2.933], [1.963, 9.96, 5.532], [10.279, 6.564, 10.978], [1.163, 3.957, 7.174], [10.691, 10.935, 9.499], [9.992, 9.162, 0.209], [6.708, 8.685, 6.839], [3.847, 6.628, 3.339], [8.442, 1.785, 10.489], [9.323, 3.916, 0.454], [7.546, 2.805, 6.504], [3.585, 7.137, 0.745], [5.862, 10.261, 8.848], [10.745, 2.578, 9.101], [8.552, 3.795, 8.769], [1.947, 3.362, 0.913], [9.151, 7.77, 6.553], [4.698, 6.101, 9.588], [8.788, 9.722, 8.227], [8.396, 9.586, 3.165], [5.966, 6.441, 1.479], [5.154, 8.716, 2.281], [6.479, 8.206, 10.585]], "Si": [[8.246, 9.063, 6.85], [3.57, 7.048, 10.228], [3.556, 10.195, 5.503], [2.657, 4.031, 6.462], [0.667, 3.743, 8.708], [10.911, 7.548, 3.81], [9.873, 10.91, 8.08], [8.813, 10.729, 4.221], [5.257, 0.119, 7.68], [2.027, 3.297, 2.541], [2.493, 5.938, 3.992], [4.583, 7.204, 2.011], [2.021, 10.973, 0.823], [8.654, 2.511, 0.878], [4.8, 10.219, 1.735], [5.391, 9.297, 10.03], [0.026, 9.581, 10.242], [9.879, 7.739, 0.927], [7.005, 6.933, 0.313], [2.728, 2.677, 10.812], [7.534, 4.068, 7.439], [9.165, 2.274, 9.123]]}}, "run_times": ["melt and quench on the learned potential PET-MAD-S 1.6 (with VASP's single points, to correct its pressure), 6 runs (96 to 103 atoms): 2,847 to 5,364 s each on 4 vCPUs (AMD EPYC, Intel Xeon).", "r²SCAN+rVV10 relaxation in VASP, 6 runs (96 to 103 atoms): 408 to 858 s each on 16 vCPUs (AMD EPYC, Intel Xeon).", "r²SCAN response to a field in VASP, 4 runs (96 to 99 atoms): 804 to 1,658 s each on 16 vCPUs (AMD EPYC, Intel Xeon).", "r²SCAN+rVV10 force constants in VASP, 4 runs (96 to 99 atoms): 653 to 2,491 s each on 16 vCPUs (AMD EPYC, Intel Xeon).", "r²SCAN+rVV10 elastic constants in VASP, 6 runs (96 to 103 atoms): 1,781 to 2,456 s each on 16 vCPUs (AMD EPYC).", "HSE06 levels in VASP, 4 runs (96 to 99 atoms): 117 to 252 s each on 16 vCPUs (AMD EPYC, Intel Xeon).", "r²SCAN optical spectrum in VASP, 4 runs (96 to 99 atoms): 445 to 656 s each on 16 vCPUs (AMD EPYC, Intel Xeon).", "r²SCAN response to a field in VASP (again, by damped steps, as the Born charges had missed their sum rule), 2 runs (96 atoms): 698 to 1,659 s each on 16 vCPUs (Intel Xeon)."]}